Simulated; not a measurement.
{"formula": "SrHfO3", "space_group": "P4/mbm", "property": "large polarons", "method": {"name": "r²SCAN, by Fröhlich's model and Feynman's solution of it, from the band masses, the Born charges and the vibrations at Γ", "program": "dft", "known_error": "In our tests on six simple semiconductors and halides, the electrons' coupling lay within 20% of the value that follows from measurements in five (listed by Devreese, arXiv:cond-mat/0004497) and was half of it in CuCl (whose measured phonon we took from memory), and holes, edges of d or f bands and compounds of Pb, Bi or Po weren't tested."}, "notes": ["Spin–orbit coupling is left out. Where an edge is made of the levels of Hf, other than s levels, it can change that carrier's mass severalfold, and the other values change with the mass.", "Masses are in electron masses, at the polar phonons' energy from each band edge, and α is the Fröhlich coupling. The model leaves out short-range forces, which can trap a carrier whatever its α.", "The remaining notes are on the crystal's structure and ground state.", "The gap in r²SCAN is typically 20 to 30% too narrow, by our tests."], "caution": "The crystal's structure or ground state is in some doubt; see the notes after the results.", "values": {"electron_frohlich_coupling": 2.68, "electron_polaron_binding_meV": 171, "electron_polaron_mass_m_e": 0.96, "hole_frohlich_coupling": 4.58, "hole_polaron_binding_meV": 302, "hole_polaron_mass_m_e": null, "mean_longitudinal_polar_phonon_meV": 62}, "structure": {"cell": {"a": 5.748, "c": 4.152}, "sites": [["Sr", "2c", 0, 0.5, 0.5], ["Hf", "2a", 0, 0, 0], ["O", "2b", 0, 0, 0.5], ["O", "4g", 0.1983, 0.6983, 0]], "relaxed_in": "r²SCAN", "starting_structure": "a calculated one from the Materials Project"}, "ground_state": {"method": "r²SCAN", "program": "dft", "energy_above_hull_meV_per_atom": 13, "magnetic_order": "none"}, "notes_on_the_results": {"notes": ["ε∞ is 4.08 and ε₀ is 59.4, and 1/ε∞ − 1/ε₀, as a mean over directions, is 0.227. The longitudinal polar modes that screen most lie between 49 and 90 meV.", "Electrons, at Γ: the conductivity mass is 0.53, and α uses ⟨√m⟩² = 0.58, over 2 bands. Summed over the polar modes, α is 2.68, and with a mean phonon of 62 meV the length √(ħ/2mω) is 10.4 Å. The polaron is bound by 171 meV, and its mass is 0.96. The bands' mixing, which is left out, would make the polaron heavier. By direction and band, the masses run from about 0.36 to 1.8 or more, so one mass stands for them only roughly.", "Holes, at Z: the conductivity mass is 1.6, and α uses ⟨√m⟩² = 1.7, over 2 bands. Summed over the polar modes, α is 4.58, and with a mean phonon of 61 meV the length √(ħ/2mω) is 6.1 Å. The polaron is bound by 302 meV, and its mass is 8.5. With the band's anisotropy, the coupling is taken to add to the polaron's mass as α = 5.55 would in a round band. The bands' mixing, which is left out, would make the polaron heavier. By direction and band, the masses run from about 0.83 to 6.9 or more, so one mass stands for them only roughly. The polaron's mass counts as no value, since at so strong a coupling it rises steeply with any error in α, and the carrier may trap itself. Another valley at Γ, 0.11 eV further from the gap, is left out.", "The remaining notes are on the crystal's structure and ground state.", "The crystal lies 13 meV per atom above another structure of this formula, one from the Materials Project in space group Pnma."]}, "run_times": {"this_property": ["r²SCAN DFPT Γ-point phonons, permittivity and Born charges with their ground state (10 atoms, 72 k-points, further k-points of its own for the field's response): 11 s on 16 vCPUs (AMD EPYC).", "r²SCAN single point with band energies, 5 runs (10 atoms, 72 k-points): from 5 s (bands at 3 k-points) to 13 s (bands at 49 k-points) on 4 vCPUs (Intel Xeon), summing to 40 s.", "Together these used 5.6 vCPU-minutes."]}}